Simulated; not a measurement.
{"material": "amorphous SiO₂/largely crystalline HfO₂ with an oxide layer of 75% C and 25% Ag", "family": "dipole layers between amorphous silica and largely crystalline hafnia", "design": {"dopant": "C", "codopant": "Ag", "share": 25}, "added_cations_1e14_per_cm2": {"Ag": 1.81, "C": 5.44}, "method": "Learned potentials made this structure. NEP89 quenched the two films, and PET-MAD relaxed them, and then, with every mass set to 25 u, melted the middle of the stack at 5000 K, held it at 3200 K for 4.5 ps, cooled it to 1400 K in 9 ps and then to 100 K, and relaxed it. r²SCAN at 500 eV (PAW, Γ point, dipole correction) then relaxed it for up to 12 steps, towards 0.12 eV/Å. Atoms tagged 0 stayed where the potentials put them, and those tagged 2 moved as one body. The undoped stacks' and crystalline oxides' values were calculated beforehand in the DFT code, with the same PAW files. A threshold shift is the vacuum step of a blank, which is the same stack with a layer of HfO₂, less this stack's. In trials with C alone, no chain of bonds joined the silica to the hafnia in 12 of 16 cells. The shift of such a cell is that of two separate faces with the oxide between them, and not of a bonded gate stack. About half of the carbon was free CO₂.", "check_against_measurements": "This method missed its check: for six elements, differences between mean shifts were 0.32 V off, where 0.25 was allowed and predicting no change gives 0.44. That supports a large change's direction, and not its size. The other quantities are unchecked. No measured shift was compared for Ag. No measured shift was compared for C.", "limits": "There is no silicon channel, gate metal or fixed charge, and the layer was put at the interface by hand. The potentials have no explicit long-range electrostatics. PET-MAD's energies favour large dipoles more than r²SCAN's do, so it probably exaggerates differences between layers. The slab's free faces can set its gap. The melt's height is fixed by an assumed volume for each oxide, which the added thickness mostly repeats.", "note": "This is one small glass. Its step scatters from glass to glass by 0.6 to 1.2 V, depending on the layer, so only the mean of many is a prediction. A state's shares are as the DFT code divides it among the atoms, and another division would give other shares.", "zero_of_the_shifts": "The blank only adds HfO₂ to HfO₂, which should shift nothing, yet its vacuum step lies 0.26 ± 0.05 V from that of the stack with no layer, for an unknown cause. So the zero of these shifts is unsure by about that much, and those from the blank were mostly more negative than the measured ones.", "threshold_shift_of_all_cells_V": {"mean": -0.97, "standard_error": 0.121, "cells": 117, "mean_from_the_stack_with_no_layer": -0.696}, "r2SCAN": {"vacuum_step_hafnia_less_silica_eV": -1.147, "slab_gap_eV": 3.505, "highest_filled_state_shares": {"O": 0.37, "Si": 0.0, "Hf": 0.03, "C": 0.0, "Ag": 0.59}, "lowest_empty_state_shares": {"O": 0.45, "Si": 0.03, "Hf": 0.25, "C": 0.2, "Ag": 0.08}, "threshold_shift_V": -0.498, "largest_force_left_eV_per_angstrom": 1.506, "dopants": {"Ag": {"effective_coordination_number": 3.6, "oxygen_bond_angstrom": 2.358, "share_of_its_oxygens_on_Si": 0.0, "share_of_its_oxygens_on_Hf": 0.75}, "C": {"effective_coordination_number": 2.34, "oxygen_bond_angstrom": 1.222, "share_of_its_oxygens_on_Si": 0.0, "share_of_its_oxygens_on_Hf": 0.36}}, "Si_O_Si_bridges": 48, "oxygens_on_one_Si": 0, "O_O_bonds": 0}, "structure_from_the_learned_potentials": {"cell_angstrom": [10.5, 10.5, 30.0], "elements": "O O O O O O Si Si Si O O O Si O Si Si Si Si O O O O O Si O O O Si O O Si O O O Si O O O Si O O Si O O O O O Si Si O Si O O O O O Si O O Si O Si O Si Si Si O O Si O O O O Hf Hf O Hf Hf O O Hf O O O Hf O O O O O O O Hf O Hf O O O O O Hf Hf O O O Hf Hf Hf O Hf O Hf O O O Hf O Hf O O O O O Hf O O O O O Hf O O Hf O Hf O O O Hf O O Hf Hf O C O O O C O O O O O O O C C Ag O C O Ag O C", "tags": "110011000000110100011000011101011011011011000001000010111000010101010111122221121222212121222121212221222112111121121212212111122212111111112212111111111111111111111", "positions_angstrom": [[0.804, 5.345, 12.262], [2.933, 5.5, 10.637], [2.245, 6.961, 5.993], [9.739, 0.756, 5.206], [1.165, 1.108, 11.232], [7.366, 10.182, 9.954], [4.377, 3.445, 6.774], [8.325, 4.834, 6.554], [2.793, 5.748, 6.921], [3.972, 4.904, 6.142], [1.731, 2.239, 8.844], [9.006, 8.667, 5.534], [5.006, 0.159, 12.137], [4.092, 9.409, 12.656], [6.05, 4.673, 8.782], [7.859, 0.314, 11.378], [5.438, 9.182, 6.61], [8.047, 7.608, 6.331], [8.058, 1.578, 6.977], [3.148, 2.805, 10.919], [3.601, 7.935, 10.532], [2.16, 9.079, 7.743], [0.265, 2.458, 6.783], [9.608, 6.411, 8.565], [4.755, 3.789, 8.334], [7.122, 3.957, 9.753], [2.85, 6.96, 12.841], [0.478, 10.15, 11.271], [3.973, 8.956, 5.935], [8.652, 4.306, 11.853], [6.451, 1.424, 6.854], [7.84, 1.933, 11.325], [3.386, 4.304, 12.909], [10.213, 9.863, 7.413], [10.118, 4.779, 11.226], [0.42, 3.512, 10.609], [1.187, 9.284, 5.336], [5.415, 5.97, 9.592], [4.223, 3.082, 12.126], [9.506, 5.06, 7.667], [9.705, 5.921, 10.122], [2.455, 5.48, 12.194], [5.422, 9.258, 8.253], [1.712, 4.614, 7.393], [3.032, 2.526, 6.66], [6.487, 8.022, 6.204], [5.645, 2.652, 6.142], [3.86, 6.506, 9.748], [9.346, 2.083, 6.117], [3.34, 6.514, 8.234], [2.411, 8.58, 6.207], [6.914, 4.845, 7.401], [6.623, 10.431, 12.421], [8.411, 7.38, 7.94], [0.431, 9.526, 9.808], [9.385, 10.29, 11.738], [1.636, 2.439, 10.431], [0.404, 7.352, 8.336], [8.251, 6.157, 5.617], [1.647, 2.975, 7.415], [6.047, 0.08, 6.051], [2.991, 8.396, 12.003], [5.942, 1.275, 8.387], [7.331, 3.469, 11.276], [10.173, 9.781, 5.792], [5.886, 10.429, 9.283], [8.738, 3.546, 5.633], [4.854, 0.183, 10.506], [0.667, 8.96, 8.357], [5.79, 3.613, 11.898], [1.515, 9.129, 12.047], [4.47, 1.58, 12.749], [5.535, 9.545, 21.186], [2.057, 4.524, 23.262], [9.054, 4.518, 23.268], [0.305, 0.383, 22.97], [0.311, 7.108, 24.363], [7.326, 8.148, 20.723], [9.055, 9.636, 21.05], [7.308, 5.633, 22.983], [9.0, 0.048, 19.241], [7.308, 0.384, 22.977], [5.56, 5.964, 24.794], [0.29, 3.104, 22.779], [3.807, 1.855, 24.363], [3.898, 6.796, 19.098], [2.055, 0.715, 24.78], [5.699, 6.983, 20.805], [5.554, 3.152, 24.747], [2.043, 9.511, 21.098], [2.066, 8.408, 24.726], [3.824, 8.357, 22.774], [0.302, 1.856, 24.362], [2.115, 4.303, 21.116], [3.815, 7.11, 24.362], [6.721, 6.86, 18.146], [9.061, 8.405, 24.74], [3.837, 1.45, 19.113], [2.061, 5.968, 24.786], [2.049, 3.154, 24.729], [5.561, 9.769, 23.258], [0.257, 7.985, 20.634], [9.057, 0.71, 24.788], [3.81, 0.384, 22.968], [5.565, 8.406, 24.738], [7.214, 3.084, 20.593], [5.525, 0.297, 19.611], [5.56, 4.519, 23.27], [8.571, 9.51, 14.292], [3.772, 2.917, 20.614], [3.839, 4.276, 19.079], [5.444, 5.498, 19.415], [5.552, 0.709, 24.786], [0.373, 9.322, 19.073], [2.034, 6.968, 20.772], [7.304, 1.856, 24.37], [9.072, 3.79, 21.066], [9.056, 9.769, 23.261], [2.07, 3.954, 15.755], [9.064, 5.962, 24.792], [3.815, 3.105, 22.781], [8.948, 7.05, 20.652], [3.812, 5.632, 22.978], [2.113, 5.638, 19.117], [7.053, 4.327, 19.05], [0.167, 1.478, 14.604], [10.345, 4.6, 15.873], [9.048, 3.153, 24.746], [7.303, 3.102, 22.785], [2.059, 9.774, 23.254], [3.634, 0.191, 15.988], [0.307, 5.63, 22.977], [3.808, 8.089, 20.652], [2.072, 1.778, 20.859], [2.119, 0.28, 19.49], [7.541, 1.433, 19.421], [5.539, 1.802, 20.93], [7.124, 9.423, 19.177], [1.085, 8.156, 17.368], [5.512, 4.316, 21.124], [0.305, 8.355, 22.777], [7.313, 7.11, 24.369], [0.455, 3.086, 20.551], [7.314, 8.354, 22.78], [0.961, 4.283, 15.827], [9.813, 7.993, 16.37], [3.854, 9.517, 19.258], [2.152, 6.519, 17.196], [2.716, 9.988, 16.288], [2.258, 8.892, 15.699], [0.75, 4.139, 18.92], [5.432, 7.906, 16.615], [1.927, 10.165, 17.412], [8.505, 1.968, 15.288], [0.387, 6.863, 18.878], [0.002, 1.368, 19.468], [9.582, 1.716, 14.943], [6.462, 7.605, 17.162], [9.098, 5.324, 18.742], [7.644, 8.025, 16.433], [8.033, 8.589, 13.83], [7.512, 7.664, 13.377], [3.605, 6.918, 15.44], [8.829, 9.773, 17.252], [8.773, 8.627, 16.745]]}, "structure_after_r2SCAN": {"cell_angstrom": [10.5, 10.5, 30.0], "elements": "O O O O O O Si Si Si O O O Si O Si Si Si Si O O O O O Si O O O Si O O Si O O O Si O O O Si O O Si O O O O O Si Si O Si O O O O O Si O O Si O Si O Si Si Si O O Si O O O O Hf Hf O Hf Hf O O Hf O O O Hf O O O O O O O Hf O Hf O O O O O Hf Hf O O O Hf Hf Hf O Hf O Hf O O O Hf O Hf O O O O O Hf O O O O O Hf O O Hf O Hf O O O Hf O O Hf Hf O C O O O C O O O O O O O C C Ag O C O Ag O C", "tags": "110011000000110100011000011101011011011011000001000010111000010101010111122221121222212121222121212221222112111121121212212111122212111111112212111111111111111111111", "positions_angstrom": [[0.793, 5.301, 12.225], [2.952, 5.449, 10.615], [2.245, 6.961, 5.993], [9.739, 0.756, 5.206], [1.121, 1.092, 11.229], [7.365, 10.161, 9.961], [4.377, 3.445, 6.774], [8.325, 4.834, 6.554], [2.793, 5.748, 6.921], [3.972, 4.904, 6.142], [1.731, 2.239, 8.844], [9.006, 8.667, 5.534], [5.013, 0.131, 12.145], [4.115, 9.37, 12.631], [6.05, 4.673, 8.782], [7.857, 0.278, 11.4], [5.438, 9.182, 6.61], [8.047, 7.608, 6.331], [8.058, 1.578, 6.977], [3.109, 2.764, 10.95], [3.596, 7.912, 10.526], [2.16, 9.079, 7.743], [0.265, 2.458, 6.783], [9.608, 6.411, 8.565], [4.755, 3.789, 8.334], [7.109, 3.925, 9.744], [2.823, 6.921, 12.788], [0.462, 10.12, 11.282], [3.973, 8.956, 5.935], [8.633, 4.284, 11.839], [6.451, 1.424, 6.854], [7.81, 1.902, 11.34], [3.355, 4.275, 12.92], [10.213, 9.863, 7.413], [10.096, 4.749, 11.205], [0.385, 3.485, 10.575], [1.187, 9.284, 5.336], [5.423, 5.969, 9.586], [4.201, 3.047, 12.135], [9.506, 5.06, 7.667], [9.681, 5.909, 10.117], [2.442, 5.456, 12.162], [5.422, 9.258, 8.253], [1.712, 4.614, 7.393], [3.032, 2.526, 6.66], [6.487, 8.022, 6.204], [5.645, 2.652, 6.142], [3.863, 6.493, 9.75], [9.346, 2.083, 6.117], [3.34, 6.514, 8.234], [2.411, 8.58, 6.207], [6.914, 4.845, 7.401], [6.628, 10.39, 12.446], [8.411, 7.38, 7.94], [0.408, 9.523, 9.803], [9.375, 10.257, 11.759], [1.607, 2.411, 10.431], [0.404, 7.352, 8.336], [8.251, 6.157, 5.617], [1.647, 2.975, 7.415], [6.047, 0.08, 6.051], [2.989, 8.37, 12.011], [5.942, 1.275, 8.387], [7.308, 3.44, 11.27], [10.173, 9.781, 5.792], [5.893, 10.428, 9.286], [8.738, 3.546, 5.633], [4.872, 0.198, 10.514], [0.667, 8.96, 8.357], [5.759, 3.579, 11.876], [1.525, 9.114, 12.02], [4.474, 1.552, 12.768], [5.003, 8.415, 20.817], [1.503, 3.405, 22.895], [8.5, 3.398, 22.901], [-0.248, -0.737, 22.604], [-0.243, 5.988, 23.996], [6.778, 7.026, 20.387], [8.489, 8.508, 20.713], [6.754, 4.514, 22.616], [8.465, -1.112, 18.876], [6.754, -0.735, 22.61], [5.006, 4.844, 24.428], [-0.264, 1.985, 22.412], [3.253, 0.735, 23.996], [3.283, 5.654, 18.66], [1.502, -0.405, 24.413], [5.158, 5.86, 20.297], [5.0, 2.033, 24.381], [1.509, 8.384, 20.692], [1.512, 7.288, 24.36], [3.27, 7.237, 22.408], [-0.252, 0.736, 23.995], [1.546, 3.161, 20.743], [3.261, 5.99, 23.996], [6.01, 5.625, 17.424], [8.507, 7.285, 24.373], [3.304, 0.301, 18.726], [1.507, 4.848, 24.419], [1.495, 2.035, 24.362], [5.007, 8.65, 22.892], [-0.339, 6.796, 20.344], [8.503, -0.41, 24.421], [3.256, -0.735, 22.602], [5.011, 7.286, 24.371], [6.656, 1.976, 20.222], [5.018, -0.829, 19.255], [5.006, 3.399, 22.904], [8.175, 7.898, 13.618], [3.223, 1.779, 20.239], [3.273, 3.127, 18.701], [4.87, 4.357, 18.94], [4.998, -0.41, 24.419], [-0.318, 8.061, 18.756], [1.489, 5.839, 20.419], [6.751, 0.736, 24.003], [8.525, 2.643, 20.681], [8.502, 8.649, 22.894], [1.026, 2.605, 15.461], [8.51, 4.843, 24.425], [3.261, 1.986, 22.415], [8.354, 5.887, 20.416], [3.258, 4.512, 22.611], [1.519, 4.466, 18.807], [6.458, 3.15, 18.625], [-1.724, 0.561, 14.9], [9.373, 3.418, 15.769], [8.494, 2.033, 24.379], [6.749, 1.983, 22.418], [1.505, 8.654, 22.888], [2.25, -1.097, 15.079], [-0.247, 4.511, 22.61], [3.255, 6.948, 20.25], [1.544, 0.617, 20.453], [1.603, -0.885, 19.074], [7.029, 0.299, 19.112], [4.988, 0.68, 20.558], [6.62, 8.278, 18.81], [0.098, 6.873, 17.056], [4.953, 3.214, 20.726], [-0.249, 7.236, 22.41], [6.759, 5.99, 24.003], [-0.093, 1.899, 20.171], [6.76, 7.234, 22.413], [-0.044, 3.01, 15.636], [8.587, 6.484, 16.428], [3.356, 8.382, 18.874], [1.298, 5.325, 16.868], [1.524, 8.648, 15.676], [0.875, 7.587, 15.215], [0.248, 2.89, 18.53], [4.931, 6.229, 15.511], [1.24, 8.747, 17.045], [6.597, 0.817, 15.663], [-0.293, 5.572, 18.673], [-0.51, 0.174, 19.084], [7.686, 0.685, 15.281], [5.782, 6.299, 16.387], [8.469, 4.111, 18.328], [6.588, 7.511, 16.248], [7.342, 7.213, 13.146], [6.525, 6.522, 12.671], [2.772, 5.602, 15.298], [8.374, 8.699, 16.802], [7.867, 7.554, 16.511]]}, "run_times": ["melt and quench of 2 cells with the learned potential PET-MAD, 64 runs (165 atoms): 2,186 to 5,695 s each on 4 vCPUs (AMD EPYC, Intel Xeon).", "r²SCAN relaxation, 126 runs (165 atoms): 220 to 1,682 s each on 16 vCPUs (AMD EPYC, Intel Xeon).", "HSE06 single point, 4 runs (165 atoms): 579 to 944 s each on 16 vCPUs (AMD EPYC, Intel Xeon)."]}